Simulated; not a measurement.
{"molecule": "ReI3", "what": "How rhenium triiodide ionises, takes up an electron and breaks into ions, in the gas", "formula": "I3Re", "about": "Each species is calculated as one molecule in vacuum, in its lowest form found. Molecules are chosen to fill series, and some have never been made.", "series": ["The ions of MI3, in the gas", "The ions of ReX3, in the gas", "The ions of ReIₙ, in the gas", "Ions by the loss of I from MI3, in the gas", "Ions by the loss of X from ReX3, in the gas", "Ions by the loss of I from ReIₙ, in the gas"], "method": {"program": "PySCF 2.15.1, with density fitting. Our own code converges most of its orbitals, by direct minimisation, moves the atoms, and does some of its sums in a faster order.", "structures": "Relaxed in ωB97X-D3(BJ) and def2-TZVP (def2-SVP on C and H past 12 atoms), with core potentials beyond Kr, and with diffuse s and p functions for an anion. Differences of its forces gave the harmonic vibrations. Hirshfeld's charges and spins rest on spherical, spin-restricted Hartree–Fock atoms in their ground configurations, with fractional fillings.", "search": "A neutral's shapes, conformers and spins were searched with the learned potential OrbMol-v2, and then with DFT. Each ion was relaxed in its likely spins, first in def2-SVP, from the neutral's structure, from forms that the potential proposed and, with up to 8 atoms, from stretched and bent ones. It's the lowest form that any start reached, even if its bonds changed. Other isomers weren't searched for, and may lie lower.", "energies": "Differences of single points on those structures, with all electrons and scalar relativity (X2C), in x2c-TZVPPall with diffuse s, p and d functions (on H, x2c-TZVPall with a diffuse s). Each electronic state is the lowest found in ωB97X-D3(BJ), and the other methods start from it. Open shells are unrestricted, and so is a singlet where that was found to lower it. The main method is ωB97M-V, whose VV10 term is added after convergence, and B2GP-PLYP is a double hybrid. Each species has the spin that is lowest in ωB97M-V, unless all three other functionals put another lower. PBE0, and r²SCAN more so, tend to spread a hole or an extra electron too widely, which makes such ions too stable. An anion counts only if it holds its electron, in ωB97M-V and at its own structure, since the energy of one that doesn't depends on the basis.", "CCSD(T)": "On BHandHLYP's determinant of the same state, in x2c-QZVPPall with diffuse s to f functions (on H, x2c-TZVPPall with diffuse s and p). The empty orbitals are cut to the natural ones with fillings over about 10⁻⁴, and MP2 adds the rest. The valence is correlated, with the outer core of groups 1 to 12 and the filled d shell of groups 13 and 14. It isn't extrapolated to a complete basis.", "shared_terms": "Every method's value includes the same spin–orbit shift, from two-component X2C with Boettger's screening, in a split-valence basis, with 30% exact and 70% non-collinear Slater exchange, whose spin part is scaled where a transition metal's spin would otherwise change. In tests that scaling itself lowered a state by up to 0.14 eV (2% of an ionisation energy), and which states had it isn't recorded. The shift can also miss much of a degenerate level's lowering, which matters most in small radicals of heavy metals. Adiabatic values and thresholds are for 0 K, with the same unscaled zero-point energies. Vertical ones have none. An affinity is positive where the anion lies below the neutral.", "neutrals_whose_search_was_refined_in_PBE0-D3(BJ)_in_dft": ["ReI3", "ReI2"]}, "checks_against_measurements": ["On 24 measured vertical ionisation energies of transition metals' compounds (d⁰ and d¹⁰ halides and oxides, metallocenes and two carbonyls), ωB97M-V is off by a mean of 0.22 eV (2.3%), which passes the limit of 5% that was set beforehand, as do its trends. It had no case like this one, so this counts as unchecked.", "On 23 measured adiabatic ionisation energies of transition metals' compounds (small oxides, carbonyls, Cp compounds and three monofluorides), ωB97M-V is off by a mean of 0.22 eV (2.9%), which passes the limit of 5% that was set beforehand, as do its trends. It had no case like this one, so this counts as unchecked.", "On 36 measured adiabatic electron affinities of transition metals' compounds (mostly oxides and carbonyls, with only two halides), ωB97M-V is off by a mean of 0.20 eV (9.8%), which passes the limit of 12% that was set beforehand, as do its trends. It had no case like this one, so this counts as unchecked.", "On 14 measured vertical detachment energies (two thirds of them of metal halides' closed-shell anions), ωB97M-V is off by a mean of 0.13 eV (2.7%), but that is too few to judge. It gave no value for 1 more. Its mean signed error is -2.0%, and its largest is 0.22 eV. Its differences between related molecules are 17% off, and 5 of the 5 that are clearly not zero have the right sign. The other methods' mean errors are PBE0-D3(BJ) 11.1% on 14, r²SCAN-D4 15.0% on 14, B2GP-PLYP-D3(BJ) 5.4% on 14, CCSD(T) 1.2% on 14.", "On 16 measured thresholds of dissociative ionisation (of halomethanes, three hydrides and three carbonyls), ωB97M-V is off by a mean of 0.25 eV (2.1%), which passes the limit of 3% that was set beforehand, as do its trends. It had no case like this one, so this counts as unchecked.", "Vertical affinities and the other thresholds have no check of their own."], "check_of_the_search": "120 of these molecules, of up to 25 atoms, were drawn at random and calculated again from other starts, with twice the search. Of 63 main-group ones, 59 kept their ionisation energies and adiabatic affinity within 0.05 eV (about 0.5% of an ionisation energy), and in 1 a value changed by over 0.2 eV or only one search found the ion. Of 57 with a transition metal, 54 kept their ionisation energies and adiabatic affinity within 0.05 eV (about 0.5% of an ionisation energy), and in none a value changed by over 0.2 eV or only one search found the ion.", "check_in_a_second_code": "Psi4 1.11 repeated ωB97M-V's single points for 56 small molecules drawn at random, from its own first guess and with no search for the electronic state. Of 99 adiabatic ionisation energies and affinities, 88 agree within 0.02 eV (about 0.2% of an ionisation energy, or 1% of an affinity), and 9 differ by over 0.1 eV. In 8 of those Psi4's total energies are the higher, as they would be if it stopped in a higher state. The median difference is 0.3 meV. ", "doubts": ["ωB97X-D3(BJ)'s bonds from iodine to heavy atoms are often 1 to 2% shorter than PBE0-D3(BJ)'s, and probably too short and stiff. We estimate that this lowers every method's vertical affinity and detachment energy by about 0.05 eV for each iodine, and by up to 0.3 eV (10 to 17%) in SnI4.", "Some of these results are doubtful; see the notes after them."], "ionisation": {"vertical_ionisation_energy": {"eV": {"ωB97M-V": 8.16, "PBE0-D3(BJ)": 7.88, "r²SCAN-D4": 7.71, "B2GP-PLYP-D3(BJ)": 7.7, "CCSD(T)": 7.85}, "agreement": "They agree on its sign, and span 0.46 eV (6% of ωB97M-V's).", "of_which_eV": {"spin–orbit": -0.09}}, "adiabatic_ionisation_energy": {"eV": {"ωB97M-V": 7.84, "PBE0-D3(BJ)": 7.59, "r²SCAN-D4": 7.44, "B2GP-PLYP-D3(BJ)": 7.39, "CCSD(T)": 7.62}, "agreement": "They agree on its sign, and span 0.45 eV (6% of ωB97M-V's).", "of_which_eV": {"zero-point": 0.01, "spin–orbit": -0.07}}, "the_ion's_relaxation_from_the_neutral's_structure_in_ωB97M-V_eV": -0.36, "the_orbital_that_is_emptied_in_ωB97M-V": {"percent_on": {"I 5p": 52, "Re 5d": 44}, "rms_radius_Å": 2.3, "without_that_electron_it_is_a": "quartet"}}, "attachment": {"vertical_electron_affinity": {"eV": {"ωB97M-V": 2.55, "PBE0-D3(BJ)": 2.37, "r²SCAN-D4": 2.23, "B2GP-PLYP-D3(BJ)": 2.26, "CCSD(T)": 2.41}, "agreement": "They agree on its sign, and span 0.32 eV (13% of ωB97M-V's).", "of_which_eV": {"spin–orbit": -0.06}}, "adiabatic_electron_affinity": {"eV": {"ωB97M-V": 3.05, "PBE0-D3(BJ)": 2.81, "r²SCAN-D4": 2.67, "B2GP-PLYP-D3(BJ)": 2.73, "CCSD(T)": 2.94}, "agreement": "They agree on its sign, and span 0.38 eV (12% of ωB97M-V's).", "of_which_eV": {"zero-point": 0.01, "spin–orbit": -0.07}}, "anion's_vertical_detachment_energy": {"eV": {"ωB97M-V": 3.33, "PBE0-D3(BJ)": 3.08, "r²SCAN-D4": 2.9, "B2GP-PLYP-D3(BJ)": 3.01, "CCSD(T)": 3.14}, "agreement": "They agree on its sign, and span 0.43 eV (13% of ωB97M-V's).", "of_which_eV": {"spin–orbit": -0.1}}, "the_ion's_relaxation_from_the_neutral's_structure_in_ωB97M-V_eV": -0.51, "the_extra_electron's_orbital_in_the_relaxed_anion_in_ωB97M-V": {"percent_on": {"Re 5d": 49, "I 5p": 47}, "rms_radius_Å": 2.3, "without_that_electron_it_is_a": "quintet"}}, "breaking": {"a_threshold_is": "The least energy that an electron has to bring, for two parts at rest in their lowest forms. An ion can appear later than that, since no barrier or rate of breaking is calculated, and attachment happens only at the molecule's resonances, which aren't calculated either. A negative threshold means that the step gives out energy. To break a bond into neutrals or an ion pair, an electron usually has to excite the molecule first, which can take several eV more than the energy given. Only the breaks that are listed were calculated, and another, such as one within a ligand or the loss of H2 or HX, may need less.", "breaks": [{"parts": [{"species": "ReI2", "name": "rhenium diiodide", "spins": {"ReI2": "sextet", "ReI2⁺": "quintet", "ReI2⁻": "quintet"}, "in_ωB97M-V_eV": {"adiabatic ionisation energy": 8.5, "adiabatic electron affinity": 2.58}}, {"species": "I", "name": "iodine atom", "spins": {"I": "doublet", "I⁺": "triplet", "I⁻": "singlet"}, "in_ωB97M-V_eV": {"adiabatic ionisation energy": 10.32, "adiabatic electron affinity": 2.92}}], "thresholds": [{"bond dissociation energy at 0 K": "ReI3 → ReI2 + I", "eV": {"ωB97M-V": 2.01, "PBE0-D3(BJ)": 2.22, "r²SCAN-D4": 2.32, "B2GP-PLYP-D3(BJ)": 2.37, "CCSD(T)": 2.01}, "agreement": "They agree on its sign, and span 0.36 eV (18% of ωB97M-V's).", "of_which_eV": {"zero-point": -0.02, "spin–orbit": -0.21}}, {"dissociative ionisation": "e⁻ + ReI3 → ReI2⁺ + I + 2 e⁻", "eV": {"ωB97M-V": 10.51, "PBE0-D3(BJ)": 10.55, "r²SCAN-D4": 10.51, "B2GP-PLYP-D3(BJ)": 10.59, "CCSD(T)": 10.43}, "agreement": "They agree on its sign, and span 0.16 eV (2% of ωB97M-V's).", "of_which_eV": {"zero-point": -0.01, "spin–orbit": -0.3}, "dissociation_energy_of_ReI3⁺_into_these_in_ωB97M-V_eV": 2.67}, {"dissociative ionisation": "e⁻ + ReI3 → ReI2 + I⁺ + 2 e⁻", "eV": {"ωB97M-V": 12.33, "PBE0-D3(BJ)": 12.58, "r²SCAN-D4": 12.7, "B2GP-PLYP-D3(BJ)": 12.64, "CCSD(T)": 12.27}, "agreement": "They agree on its sign, and span 0.43 eV (3% of ωB97M-V's).", "of_which_eV": {"zero-point": -0.02, "spin–orbit": -0.42}, "dissociation_energy_of_ReI3⁺_into_these_in_ωB97M-V_eV": 4.49}, {"dissociative attachment": "e⁻ + ReI3 → ReI2⁻ + I", "eV": {"ωB97M-V": -0.57, "PBE0-D3(BJ)": 0.05, "r²SCAN-D4": 0.29, "B2GP-PLYP-D3(BJ)": -0.03, "CCSD(T)": -0.35}, "agreement": "They disagree on its sign, and span 0.86 eV (151% of ωB97M-V's).", "of_which_eV": {"zero-point": -0.02, "spin–orbit": -0.2}, "dissociation_energy_of_ReI3⁻_into_these_in_ωB97M-V_eV": 2.49}, {"dissociative attachment": "e⁻ + ReI3 → ReI2 + I⁻", "eV": {"ωB97M-V": -0.92, "PBE0-D3(BJ)": -0.75, "r²SCAN-D4": -0.69, "B2GP-PLYP-D3(BJ)": -0.54, "CCSD(T)": -0.93}, "agreement": "They agree on its sign, and span 0.39 eV (42% of ωB97M-V's).", "of_which_eV": {"zero-point": -0.02, "spin–orbit": 0.1}, "dissociation_energy_of_ReI3⁻_into_these_in_ωB97M-V_eV": 2.14}, {"ion pair": "e⁻ + ReI3 → ReI2⁺ + I⁻ + e⁻", "eV": {"ωB97M-V": 7.59, "PBE0-D3(BJ)": 7.58, "r²SCAN-D4": 7.5, "B2GP-PLYP-D3(BJ)": 7.68, "CCSD(T)": 7.49}, "agreement": "They agree on its sign, and span 0.19 eV (3% of ωB97M-V's).", "of_which_eV": {"zero-point": -0.01, "spin–orbit": 0.01}}]}], "notes": ["In ωB97M-V the lowest dissociative ionisation here is e⁻ + ReI3 → ReI2⁺ + I + 2 e⁻, at 10.51 eV. It's the lowest in the other methods too.", "In ωB97M-V the lowest dissociative attachment here is e⁻ + ReI3 → ReI2 + I⁻, at -0.92 eV. It's the lowest in the other methods too."]}, "structures": [{"species": "ReI3", "spin": "quintet", "⟨S²⟩_in_ωB97M-V": 6.04, "spins_relaxed": ["singlet", "triplet", "quintet"], "in_ωB97X-D3(BJ)": {"parts": [{"part": "Re", "count": 1, "Hirshfeld_charge_e": 0.26, "Hirshfeld_spin": 3.32}, {"part": "I", "count": 2, "distances_Å": {"Re–I": 2.543}, "Hirshfeld_charge_e": -0.08, "Hirshfeld_spin": 0.24}, {"part": "I", "count": 1, "distances_Å": {"Re–I": 2.553}, "Hirshfeld_charge_e": -0.09, "Hirshfeld_spin": 0.19}], "angles_degrees": {"I–Re–I": [98, 131]}, "zero_point_energy_eV": 0.049, "harmonic_wavenumbers_cm⁻¹": "4 45 60 185 240 256", "atoms_Å": "Re 0.000 0.000 0.000; I -1.360 1.619 -1.412; I -1.736 -0.415 1.812; I 2.364 -0.914 -0.313"}}, {"species": "ReI3⁺", "spin": "quartet", "⟨S²⟩_in_ωB97M-V": 3.79, "spins_relaxed": ["doublet", "quartet", "sextet"], "starts_relaxed": {"by the learned potential": 54, "by DFT": 16}, "in_ωB97X-D3(BJ)": {"parts": [{"part": "Re", "count": 1, "Hirshfeld_charge_e": 0.35, "Hirshfeld_spin": 2.52}, {"part": "I", "count": 3, "distances_Å": {"Re–I": 2.465}, "Hirshfeld_charge_e": 0.22, "Hirshfeld_spin": 0.16}], "angles_degrees": {"I–Re–I": [120]}, "zero_point_energy_eV": 0.058, "harmonic_wavenumbers_cm⁻¹": "33 55 55 214 292 292", "atoms_Å": "Re 0.000 0.000 0.000; I -0.984 1.576 -1.621; I -1.285 -0.689 1.989; I 2.269 -0.892 -0.366"}}, {"species": "ReI3⁻", "spin": "sextet", "⟨S²⟩_in_ωB97M-V": 8.77, "spins_relaxed": ["doublet", "quartet", "sextet"], "electronic_energies_of_other_low_spins_over_this_one_eV": {"quartet": {"ωB97M-V": 0.55, "PBE0-D3(BJ)": 0.63, "r²SCAN-D4": 0.54, "B2GP-PLYP-D3(BJ)": 0.43}}, "starts_relaxed": {"by the learned potential": 54, "by DFT": 17}, "in_ωB97X-D3(BJ)": {"parts": [{"part": "Re", "count": 1, "Hirshfeld_charge_e": 0.1, "Hirshfeld_spin": 4.19}, {"part": "I", "count": 3, "distances_Å": {"Re–I": 2.665}, "Hirshfeld_charge_e": -0.37, "Hirshfeld_spin": 0.27}], "angles_degrees": {"I–Re–I": [119, 120, 121]}, "zero_point_energy_eV": 0.038, "harmonic_wavenumbers_cm⁻¹": "21 21 42 148 186 188", "atoms_Å": "Re 0.000 0.000 0.000; I -1.021 1.702 -1.779; I -1.455 -0.740 2.104; I 2.468 -0.934 -0.356"}}], "notes_on_the_results": {"doubts": ["The spin–orbit shift, which is only rough for a transition metal's ions, is 0.42 eV for e⁻ + ReI3 → ReI2 + I⁺ + 2 e⁻."]}, "run_times": ["ωB97X-D3(BJ) relaxations of a neutral species, with its vibrations, and its single points in four functionals and with spin–orbit coupling, and its ions at that structure, its Hartree–Fock orbitals and its dipole in small fields, in PySCF, 2 runs (3 to 4 atoms): 567 to 1,656 s each on 8 vCPUs (AMD EPYC).", "CCSD(T) in a quadruple-zeta basis, in PySCF, 6 runs (4 atoms): 755 to 1,322 s each on 16 vCPUs (AMD EPYC, Intel Xeon).", "search over the ions' shapes, conformers and spins, with the learned potential OrbMol-v2, 2 runs (3 to 4 atoms): 23 to 58 s each on 4 vCPUs (AMD EPYC).", "ωB97X-D3(BJ) relaxations of a cation, with its vibrations, and its single points in four functionals and with spin–orbit coupling, in PySCF, 2 runs (3 to 4 atoms): 669 to 1,626 s each on 8 vCPUs (AMD EPYC, Intel Xeon).", "ωB97X-D3(BJ) relaxations of an anion, with its vibrations, and its single points in four functionals and with spin–orbit coupling, in PySCF, 2 runs (3 to 4 atoms): 748 to 1,805 s each on 8 vCPUs (AMD EPYC).", "CCSD(T) in a quadruple-zeta basis, in PySCF, 6 runs (3 atoms): 297 to 429 s each on 8 vCPUs (AMD EPYC, Intel Xeon).", "ωB97X-D3(BJ) relaxations of a neutral species, with its vibrations, and its single points in four functionals and with spin–orbit coupling, and its ions at that structure, its Hartree–Fock orbitals and its dipole in small fields, in PySCF (1 atoms): 43 s on 4 vCPUs (AMD EPYC).", "CCSD(T) in a quadruple-zeta basis, in PySCF, 3 runs (1 atoms): 11 to 45 s each on 4 vCPUs (AMD EPYC).", "ωB97X-D3(BJ) relaxations of a cation, with its vibrations, and its single points in four functionals and with spin–orbit coupling, in PySCF (1 atoms): 61 s on 4 vCPUs (AMD EPYC).", "ωB97X-D3(BJ) relaxations of an anion, with its vibrations, and its single points in four functionals and with spin–orbit coupling, in PySCF (1 atoms): 39 s on 4 vCPUs (AMD EPYC)."]}